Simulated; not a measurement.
{"step": "Ta(CH3)2NCl2* → Ta(CH3)NCl2* + CH3*", "face": "ε-TaN(10-11)", "about": "Part of a network of reactions for the thermal atomic layer deposition of TaN on itself. The slab was cut from the crystal at rev-vdW-DF2's lattice (a = 5.210, c = 2.913 Å), and is 9.2 Å thick, with its lowest 58% of atoms held and N outermost. In rev-vdW-DF2 it had the lowest surface energy of 12 endings with the film's own formula, of 4 low-index faces that aren't polar, each in its smallest cell. In rev-vdW-DF2's tests of this slab with Cl, CO and an adatom, a finer k-mesh than the energies' moved an energy of adsorption by up to 0.02 eV (0.7%), a wider cell (where the site was the same) by 0.006 eV (0.3%), and more held layers by 0.03 eV (1.1%), where the percentages are of those energies' mean size. Vibrations are taken on a rigid slab, so by the reduced mass the stretch of a bond to one of its N, other than H's, can be a quarter or more too low. The film is taken to be this form of the crystal, though it may grow in another, or be amorphous.", "method": "Plane-wave PAW DFT in our DFT code. rev-vdW-DF2 made the structures and vibrations, from starts that learned potentials proposed, and r²SCAN+rVV10, optB88-vdW and RPBE are single points on those structures. optB88-vdW is close kin to rev-vdW-DF2, so their agreement shows little, and RPBE has no dispersion, so it binds large fragments too weakly. A star marks what is adsorbed. Each fragment is alone in its cell on a clean face, where a film that grows is crowded and rough. Energies are electronic, with no zero-point energy unless they say so. The slab is Ta48N48, with its lowest 56 atoms held, in a cell of 1.12 nm² by 27.5 Å, with a dipole correction. Its k-mesh is 2×2 shifted for structures and 3×3 shifted for energies, which are extrapolated from a Gaussian smearing of 0.2 eV. Each energy had a search for lower electronic states. rev-vdW-DF2's also tested for a magnet, and the other methods have spin only where it found one. Wavenumbers are with the slab held still, so by the reduced mass the stretch of a bond to one of its atoms is too low, by up to about half where that atom is much the lighter. Reactants and products are each at their lowest found, and apart, from runs that aren't among those timed here. Atoms count as bonded within 1.22 times the sum of their covalent radii plus 0.1 Å, and hollows of different stacking aren't told apart.", "search": "The learned potential PET-MAD began 18 scans and 40 guesses with the bonds half made, and refined the lowest, which it also tried at 24 other places. Another learned potential climbed from 32 copies of the lowest tops. DFT tried 3 of the lowest paths, and a lower one may exist. Moves between sites and conformers are taken to be faster than the step. One calculator jumped between all these structures, which is the likely cause of any warning on its trajectory's energy.", "known_errors": ["Against 15 barriers of small molecules on Ru, Rh, Ir and NiAl, derived from measurements (three are those of functionals that match molecular beams, one of them RPBE), the mean absolute error was 0.41 eV (46% of the mean size) in rev-vdW-DF2, 0.50 (55%) in r²SCAN+rVV10, 0.35 (39%) in optB88-vdW and 0.16 (18%) in RPBE. On average rev-vdW-DF2 put the 7 from the gas 0.56 eV (77%) too low, the 5 splittings on the surface 0.29 eV (31%) too low and the 3 recombinations 0.28 eV (22%) too high. In rev-vdW-DF2, 29 differences between them of over 0.2 eV (0.87 on average) were 58% off, and 86% had the right sign. So rev-vdW-DF2 missed our pass mark (0.2 eV and 25%, with differences under 50% off and 85% right in sign). RPBE met it. Trends between faces are barely tested. No measured case had a halogen, a precursor or a large ligand, or was on Mo or a silicide.", "In all 26 whole reactions that were checked against tabulated enthalpies (of metal halides, carbonyls and RuO₄), all four methods put the way from the gaseous precursor to the film too far uphill, by a mean 1.6 to 1.9 eV a molecule (47% to 57% of the mean size). Their spread doesn't show this error, and how it's shared among the steps is unknown.", "A random 162 steps were searched again on PET-MAD alone, about three times as hard and from another seed. In rev-vdW-DF2 its top was over 0.1 eV lower (about 14% of a typical barrier) in 24, and that much higher in 11. Only 10 of the lower ones were converged saddles that lead to the products, and those were at most 0.5 eV lower.", "As a test of the program alone, VASP made r²SCAN+rVV10 single points on the same structures for 1099 steps of smaller fragments without spin. Its barriers differed from our DFT code's by a mean 0.004 eV (0.6% of their mean size), and by at most 0.03."], "outcome": "The top is a saddle that was converged on DFT's forces, with a negative curvature along its mode. DFT relaxations from its two sides gave the structures before and after it. Those could stop at 0.05 eV/Å, so either may be a shelf and no true minimum.", "top_above_the_reactants_eV": {"rev-vdW-DF2": 0.37, "r²SCAN+rVV10": 0.41, "optB88-vdW": 0.35, "RPBE": 0.34, "range": "0.07 eV, 19% of their mean size (0.06 eV without RPBE)"}, "reaction_energy_eV": {"rev-vdW-DF2": -1.0, "r²SCAN+rVV10": -1.03, "optB88-vdW": -1.04, "RPBE": -1.15, "range": "0.15 eV, 14% of their mean size (0.04 eV without RPBE)", "signs": "agree"}, "rates": {"about": "By transition-state theory, at kT/h over the highest in free energy of the top and the two sides, with no tunnelling, diffusion or count of equivalent paths. Where two fragments meet, a constant is per site, and is to be multiplied by both coverages. The adsorbate's atoms vibrate harmonically on a rigid slab, with imaginary modes and those under 50 cm⁻¹ raised to that, which understates the entropy of what is loosely bound.", "°C": [200, 300, 400], "forward": {"rev-vdW-DF2_zero_point_change_to_the_top_eV": -0.05, "rev-vdW-DF2_prefactor_over_the_top_at_300_°C_per_s": "1.1e+13", "log10_rate_constant_per_s": {"rev-vdW-DF2": [9.6, 10.2, 10.7], "r²SCAN+rVV10": [9.2, 9.9, 10.4], "optB88-vdW": [9.8, 10.4, 10.8], "RPBE": [9.8, 10.4, 10.9], "range": [0.6, 0.5, 0.5], "range_without_RPBE": [0.6, 0.5, 0.4]}}, "backward": {"rev-vdW-DF2_zero_point_change_to_the_top_eV": 0.0, "rev-vdW-DF2_prefactor_over_the_top_at_300_°C_per_s": "1.0e+12", "log10_rate_constant_per_s": {"rev-vdW-DF2": [-2.5, 0.0, 1.8], "r²SCAN+rVV10": [-3.3, -0.6, 1.2], "optB88-vdW": [-2.7, -0.2, 1.6], "RPBE": [-3.8, -1.1, 0.9], "range": [1.3, 1.1, 0.9], "range_without_RPBE": [0.8, 0.6, 0.6]}}}, "in_rev-vdW-DF2": {"apart": {"Ta(CH3)2NCl2*": "Ta to 1 N and 2 Ta; Cl to 1 Ta (×2); N to 2 Ta", "Ta(CH3)NCl2*": "Ta to 1 N and 2 Ta; Cl to 1 Ta (×2); N to 2 Ta", "CH3*": "C to 1 Ta"}, "along_the_path": {"before": {"eV_against_the_top_on_the_structures_mesh": -0.32, "parting_Ta1–C6_Å": 2.46, "bonded": "Ta to 1 N and 2 Ta; C to 1 Ta; H to 1 Ta; Cl to 1 Ta; N to 2 Ta"}, "top": {"eV_against_the_top_on_the_structures_mesh": 0.0, "parting_Ta1–C6_Å": 3.37, "bonded": "Ta to 1 N and 2 Ta; C to 1 Ta; Cl to 1 Ta; N to 2 Ta"}, "after": {"eV_against_the_top_on_the_structures_mesh": -0.18, "parting_Ta1–C6_Å": 4.06, "bonded": "Ta to 1 N and 2 Ta; C to 2 Ta; H to 1 Ta; Cl to 1 Ta; N to 2 Ta"}}, "at_the_top": {"bonds_to_the_slab_Å": {"Ta1–N(s)": [2.02], "Ta1–Ta(s)": [2.94, 3.17], "C6–Ta(s)": [2.22], "Cl10–Ta(s)": [2.51], "N12–Ta(s)": [2.04, 2.14]}, "own_bonds_Å": {"Ta1–C2": 2.19, "Ta1–Cl10": 2.69, "Ta1–Cl11": 2.36, "Ta1–N12": 1.88}, "bader_charge_e": -1.41, "bader_charges_e": {"Ta1": 2.19, "C2": -0.39, "C6": -0.52, "Cl10": -0.61, "Cl11": -0.6, "N12": -1.44}, "work_function_eV": {"clean": 4.28, "with_it": 5.03}, "d_band_centre_of_the_bonded_atoms_when_clean_eV": 0.9, "largest_move_of_a_slab_atom_Å": 0.19, "wavenumbers_cm-1": "68i 49 63 82 110 116 148 149 153 176 193 199 239 242 341 384 386 444 462 470 557 602 637 840 1107 1177 1317 1323 1344 1369 2749 2794 2924 2958 2991 3005", "structure_Å": "Ta1 0.00 0.00 1.63; C2 2.06 0.36 2.29; H3 2.43 -0.50 2.86; H4 2.70 0.51 1.39; H5 2.15 1.26 2.93; C6 -1.67 -2.93 1.48; H7 -2.38 -2.27 2.01; H8 -2.23 -3.89 1.38; H9 -0.85 -3.19 2.17; Cl10 -2.64 0.48 1.71; Cl11 -0.44 -0.53 3.89; N12 -0.14 1.54 0.56; Ta(s) 0.33 0.50 -1.25; Ta(s) -0.94 -2.18 -0.47; N(s) 0.79 -1.17 0.18; Ta(s) -3.14 0.45 -0.75; Ta(s) -0.91 3.12 -0.49"}}, "run_times": ["a search for a fragment's poses with the learned potential PET-MAD (108 atoms): 900 s on 16 vCPUs (AMD EPYC).", "a search for a step's saddles with the learned potential PET-MAD (108 atoms): 900 s on 16 vCPUs (Intel Xeon).", "rev-vdW-DF2 search for a saddle and its ends in our DFT code, with the learned potential PET-MAD choosing the steps, 2 runs (108 atoms): 1,259 to 1,534 s each on 16 vCPUs (AMD EPYC, Intel Xeon).", "rev-vdW-DF2 relaxation of a slab in our DFT code (96 atoms): 72 s on 16 vCPUs (AMD EPYC).", "rev-vdW-DF2 single point on a slab in our DFT code, with a search for lower electronic states, 3 runs (96 to 108 atoms): 88 to 680 s each on 16 vCPUs (AMD EPYC, Intel Xeon).", "r²SCAN+rVV10 single point on a slab in our DFT code, with a search for lower electronic states, 2 runs (96 to 108 atoms): 280 to 581 s each on 16 vCPUs (AMD EPYC, Intel Xeon).", "optB88-vdW single point on a slab in our DFT code, with a search for lower electronic states, 2 runs (96 to 108 atoms): 127 to 511 s each on 16 vCPUs (Intel Xeon).", "RPBE single point on a slab in our DFT code, with a search for lower electronic states, 2 runs (96 to 108 atoms): 103 to 125 s each on 16 vCPUs (AMD EPYC, Intel Xeon).", "searches for saddles and their ends with a learned potential, and not DFT (108 atoms): 35 s on one shared H100.", "rev-vdW-DF2 force constants of an adsorbate by finite differences in our DFT code, 2 runs (108 atoms): 1,456 to 3,841 s each on 16 vCPUs (AMD EPYC, Intel Xeon)."]}